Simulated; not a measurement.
{"formula": "ZnAl2", "space_group": "I4/mmm", "property": "optical response and colour of a metal", "method": {"name": "r²SCAN", "program": "dft", "known_error": "In our tests on 21 metals, its reflectance near 633 nm missed the measured one by 4 percentage points in the median, but by 19 to 28 in copper, TiN and AuAl₂, and in an earlier test by 38 in VN."}, "notes": ["The spectrum is that of independent particles, without local fields or spin–orbit coupling. The free electrons' damping isn't calculated, but taken as 0.1 eV. The transitions between bands are smeared by 0.1 eV, and their lifetimes, which would smooth peaks and dips, are left out.", "A reflectance is a flat surface's at normal incidence, and the colour is that of its mirror reflection in daylight. They and ε are means over polarisations. The film is free-standing and has that mean ε, and the sunlight is AM1.5G. The sphere is far smaller than the wavelength, and a value for a range is a mean over photon energy. The dip is the lowest clear local minimum from 390 to 750 nm, and its place is only rough.", "The lowest plasmon is taken as the first energy at which ε₁ rises through zero with an ε₂ under 2, or under 5 if that zero is sharp. The strongest peak of energy loss can lie far higher. Over 8 eV ε₁ often grazes zero, so the plasmon can be many eV wide, and another zero could have counted. Its energy hasn't been tested against measurement."], "values": {"unscreened_plasma_energy_of_free_electrons_eV": 11.8, "least_unscreened_plasma_energy_over_polarisations_eV": 11.38, "polarisation_of_plasmon_and_onset": "none, as they are those of the mean ε", "lowest_plasmon_eV": 15.49, "interband_onset_eV": null, "reflectance_percent": {"450 nm": 87, "550 nm": 85, "633 nm": 76, "650 nm": 74}, "permittivity_at_633_nm": {"ε1": -26, "ε2": 42}, "dip_in_reflectance": {"wavelength_nm": 670, "reflectance_percent": 72}, "interband_ε2": {"0.5 eV": 65, "0.75 eV": 35, "1 eV": 29, "1.25 eV": 15, "1.5 eV": 11, "2 eV": 41, "3 eV": 9.0, "5 eV": 1.4}, "plasmonic_quality_−ε1/ε2_at_633_nm": 0.62, "colour_CIELAB": {"L*": 93, "a*": -3, "b*": -3, "C*": 4}, "sunlight_absorbed_by_an_opaque_piece_percent": 12, "daylight_through_a_10_nm_film_percent": 7, "width_of_hyperbolic_range_eV": 0.0, "absorption_of_a_small_sphere_in_water_um2_per_um3": {"400 to 700 nm": 4.0, "700 to 1350 nm": 1.1}, "mean_interband_ε2_from_800_to_2500_nm": 26}, "structure": {"cell": {"a": 2.819, "c": 11.691}, "sites": [["Zn", "2a", 0, 0, 0], ["Al", "4e", 0, 0, 0.336]], "relaxed_in": "r²SCAN", "starting_structure": "a calculated one from the Alexandria database"}, "ground_state": {"method": "r²SCAN", "program": "dft", "energy_above_hull_meV_per_atom": 31, "magnetic_order": "none"}, "notes_on_the_results": {"notes": ["The free electrons' plasma energy is 11.80 eV (12.0 across c and 11.4 along c). With the transitions between bands, the lowest plasmon lies at 15.49 eV, where the mean ε₁ rises through zero and ε₂, with the free electrons' part, is 0.27.", "Up to 8 eV, the mean ε₂ of the transitions between bands has a local peak of 41 at 2.0 eV. It is already over 1 at 0.3 eV, the lowest energy that is looked at, so no onset is given. A clear window, in which it stays under 1 just above the plasmon, is looked for only where the plasmon lies under 5 eV.", "At 633 nm, by axis, ε is −36 + 41i across c and −5.2 + 44i along c. Depending on the polarisation, it reflects 80% across c and 67% along c, a contrast of 13 points.", "Between 0.5 and 5 eV, a small sphere of it in water absorbs with its most prominent peak at 1.80 eV, where its cross-section for each volume is 5.3 μm² per μm³ and ε is −15 + 22i for the polarisation that absorbs most. By 5 eV that cross-section has risen further, to 27. The sphere's plasmon needs ε₁ near −3.5 and a small ε₂."]}, "run_times": {"this_property": ["r²SCAN single point with independent-particle optics (3 atoms, 1,600 k-points, 26 bands, k·p interpolation between the k-points): 29 s on 4 vCPUs (AMD EPYC)."]}}